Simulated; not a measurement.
{"formula": "Be5Te3Se2", "space_group": "I-4m2", "property": "electric field gradients and quadrupole couplings", "method": {"name": "r²SCAN", "program": "dft", "known_error": "In our tests on 74 crystals, 83 quadrupole couplings of various elements lay typically 10% from the measured ones, and within 25% four times in five, though small ones can be far off."}, "notes": ["The gradients are for atoms at rest. Vzz is the tensor's principal value of largest size. A coupling is the size of eQVzz/h, for the isotope's tabulated quadrupole moment Q (Stone, IAEA, INDC(NDS)-0833, 2021). A site's number counts its element's sites in the structure's order.", "Spin–orbit coupling is left out, which can move the gradients at and beside Te. In our tests it moved some heavy elements' by next to nothing, and Bi's in Bi₂Se₃ by over half.", "The remaining notes are on the crystal's structure and ground state.", "The gap in r²SCAN is typically 20 to 30% too narrow, by our tests.", "With spin–orbit coupling a gap in r²SCAN is usually too narrow, so it needn't be nearer the real one than the gap without."], "structure": {"cell": {"a": 3.871, "c": 27.198}, "sites": [["Be", "2a", 0, 0, 0], ["Be", "4e", 0, 0, 0.1968], ["Be", "4e", 0, 0, 0.4098], ["Te", "2c", 0, 0.5, 0.25], ["Te", "4f", 0, 0.5, 0.6437], ["Se", "4f", 0, 0.5, 0.0451]], "relaxed_in": "r²SCAN", "starting_structure": "a calculated one, made by putting other elements into a structure from the Materials Project or the Crystallography Open Database and relaxing it with the learned potential PET-OMat"}, "values": {"sites": {"Be1": {"Vzz_1e21_V_per_m2": 0.136, "asymmetry": 0.0, "Vzz_axis": "along c", "isotope": "9Be", "quadrupole_coupling_size_MHz": 0.175, "highest_NQR_line_MHz": 0.087}, "Be2": {"Vzz_1e21_V_per_m2": -0.044, "asymmetry": 0.03, "Vzz_axis": "along c", "isotope": "9Be", "quadrupole_coupling_size_MHz": 0.056, "highest_NQR_line_MHz": 0.028}, "Be3": {"Vzz_1e21_V_per_m2": -0.047, "asymmetry": 0.53, "Vzz_axis": "at right angles to c", "isotope": "9Be", "quadrupole_coupling_size_MHz": 0.06, "highest_NQR_line_MHz": 0.032}, "Te1": {"Vzz_1e21_V_per_m2": 3.51, "asymmetry": 0.0}, "Te2": {"Vzz_1e21_V_per_m2": 3.71, "asymmetry": 0.23}, "Se": {"Vzz_1e21_V_per_m2": -4.12, "asymmetry": 0.15}}}, "ground_state": {"method": "r²SCAN", "program": "dft", "energy_above_hull_meV_per_atom": 34, "magnetic_order": "none"}, "run_times": {"this_property": ["r²SCAN single point with electric field gradients (10 atoms, 200 k-points): 12 s on 4 vCPUs (Intel Xeon)."]}}